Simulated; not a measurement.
{"formula": "Ca3LaGa2", "space_group": "Pmc2_1", "property": "relaxed structure and formation energy", "method": {"name": "r²SCAN", "program": "dft", "known_error": "On alloys and other crystals with few anions or none in our tests, it missed measured formation enthalpies by 0.05 eV per atom and volumes by 1.5% on average. Its competing phases and elements may have used any of our builds. Put on one zero, their energies agreed within 0.13 meV per atom in nine of ten, but about one magnetic run in fifty ended in another state."}, "notes": ["A learned potential took the relaxation's first steps, and DFT finished it. No distortion of lower symmetry was looked for, except any that an order of spins or orbitals brings, so the crystal may be unstable against one.", "The hull is built from a list of measured and predicted phases of these elements, in the same method. Most of those were relaxed by a learned potential and then loosely by DFT, which in a few left the potential's cell as it was.", "The states at the Fermi level are averaged over about 0.1 eV.", "A label such as Ca1 counts that element's sites, in the structure's order.", "The formation energy is relative to fcc Ca, double hcp La and α-Ga.", "Our list of phases has no other structure of this formula, so none was compared."], "values": {"formation_energy_eV_per_atom": -0.42, "energy_above_hull_meV_per_atom": 43, "cohesive_energy_eV_per_atom": 3.06, "band_gap_eV": 0.0, "states_at_fermi_level_per_eV_per_atom": 0.85, "unenhanced_sommerfeld_coefficient_mJ_per_K2_per_mol_of_atoms": 2.01, "density_g_per_cm3": 3.72, "volume_Å3_per_atom": 29.65, "magnetic_order": "none", "dimensions_of_bonding": 3, "is_polar": true, "nearest_neighbours_Å": {"Ca–Ga": 3.07, "La–Ga": 3.17}, "neighbours": {"Ca1": "5 Ga (1 at 3.20, 2 at 3.25 and 2 at 3.74 Å) and 8 Ca at 3.55 to 3.95 Å", "Ca2": "4 Ga (2 at 3.09, 1 at 3.11 and 1 at 3.15 Å), 4 Ca (1 at 3.55, 2 at 3.70 and 1 at 3.79 Å) and 4 La (2 at 3.66 and 2 at 3.71 Å)", "Ca3": "4 Ga (1 at 3.07, 1 at 3.15 and 2 at 3.23 Å), 6 Ca (2 at 3.58, 2 at 3.68 and 2 at 3.70 Å) and 2 La at 3.71 and 3.85 Å", "La": "5 Ga (1 at 3.17, 2 at 3.25 and 2 at 3.61 Å), 6 Ca (2 at 3.66, 3 at 3.71 and 1 at 3.85 Å) and 2 La at 3.88 Å", "Ga1": "5 Ca at 3.11 to 3.23 Å and 4 La (2 at 3.25 and 2 at 3.61 Å)", "Ga2": "8 Ca (6 at 3.07 to 3.25 and 2 at 3.74 Å) and 1 La at 3.17 Å"}, "lowest_mixture_of_other_formulas": [{"formula": "Ca28Ga11", "space_group": "Imm2", "share_of_atoms": 0.5, "formation_energy_eV_per_atom": -0.362, "structure_is_from": "the Materials Project"}, {"formula": "CaLaGa", "space_group": "P6_3/mmc", "share_of_atoms": 0.423, "formation_energy_eV_per_atom": -0.516, "structure_is_from": "Alexandria"}, {"formula": "LaGa2", "space_group": "P6/mmm", "share_of_atoms": 0.077, "formation_energy_eV_per_atom": -0.819, "structure_is_from": "the Materials Project"}], "energy_above_that_mixture_meV_per_atom": 43}, "structure": {"cell": {"a": 5.057, "b": 9.498, "c": 7.406}, "sites": [["Ca", "2a", 0, 0.0721, 0], ["Ca", "2a", 0, 0.3127, 0.3666], ["Ca", "2b", 0.5, 0.1706, 0.6821], ["La", "2b", 0.5, 0.4383, 0.0475], ["Ga", "2a", 0, 0.3654, 0.7872], ["Ga", "2b", 0.5, 0.1471, 0.2575]], "relaxed_in": "r²SCAN", "before_relaxation": {"source": "a calculated one from the Alexandria database", "space_group": "Pmc2_1", "cell": {"a": 5.071, "b": 9.593, "c": 7.353}, "sites": [["Ca", "2a", 0, 0.07, 0], ["Ca", "2a", 0, 0.3108, 0.3669], ["Ca", "2b", 0.5, 0.1732, 0.6857], ["La", "2b", 0.5, 0.4404, 0.052], ["Ga", "2a", 0, 0.3683, 0.7927], ["Ga", "2b", 0.5, 0.1447, 0.255]]}}, "notes_on_the_results": {"notes": ["No lower state came from starting with parallel or opposed spins."]}, "run_times": {"relaxation_and_ground_state": ["The learned potential PET-MAD, first guess at the structure, which DFT may not use (12 atoms): 12 s on 4 vCPUs (AMD EPYC).", "r²SCAN single point, 6 runs (12 atoms): from 18 s (96 k-points, light settings) to 60 s (96 k-points, spin-polarised, light settings) on 4 vCPUs (AMD EPYC), summing to 4.5 min.", "r²SCAN single point, 5 runs: from 18 s (12 atoms, 240 k-points) to 28 s (24 atoms, 48 k-points, spin-polarised, light settings) on 16 vCPUs (AMD EPYC), summing to 1.9 min.", "r²SCAN relaxation (12 atoms, 108 k-points, 5 steps): 19 s on 16 vCPUs (AMD EPYC).", "r²SCAN single point with band energies (12 atoms, 120 k-points, bands at 137 k-points): 40 s on 16 vCPUs (AMD EPYC).", "Together these used 65 vCPU-minutes."]}}